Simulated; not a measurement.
{"material": "Ru(0001) on Zr-ended CaZrO₃(010) (orthorhombic perovskite structure)", "family": "metal films on oxides and halides", "design": {"metal": "Ru(0001)", "substrate": "CaZrO3(010):Zr"}, "interface": "Ru(0001) on Zr-ended CaZrO₃(010) (orthorhombic perovskite structure)", "metal_structure": "hcp", "model": "A clean film on a clean face, at 0 K. It is strained to a common cell with at least six of its atoms to a layer, and never to a smaller one or a multiple of that, even where the two lattices match, so it usually meets the face at many different sites. The work of adhesion is the work to part them, or twice the metal's surface energy if that is less. The contact angle follows from it by the Young–Dupré equation.", "method": "r²SCAN+rVV10 with PAW at 450 eV, in the DFT code. The learned potential PET-MAD searched for the face's reconstruction and the film's placing, and DFT relaxed the lowest that it found, with the ceramic's lower half held and the film's outer layers rigid. There is no dipole correction. Each material's crystal and surface energy, and an insulator's band edges, were calculated once beforehand, and aren't among this design's timed runs.", "check_against_measurements": {"summary": "The work of adhesion was compared with published wetting, mostly read at second hand (Harding 1970, Ogino 1973, Li 1992, Gladkikh 2015, and others). Nearly all is of liquid drops, whose works were divided by 0.78, the median ratio of the liquids' measured tensions to the calculated surface energies. On 46 pairs, changes were 0.73 J/m² off, against 0.84 for predicting none, but changes of substrate alone were no better than predicting none, and Fe, Co and Ni on silica came out about 1 J/m² too low. So the least change is supported only for a change of metal. A single contact angle, fitted to all pairs, does better, at 0.60. Pairs that reacted in the laboratory were left out, though some are allowed here, such as Ti on MgO. The angle was not scored, and the height and the barrier are unchecked. Three pairs that were found later, on Y₂O₃ and BaTiO₃, were missed by 0.4 to 0.6 J/m², and leave those figures nearly as they are. Only 16 of the listed crystals were compared, so the rest are unchecked, as are films of Sb, Bi and compounds.", "properties": {"work of adhesion": {"bar": "missed, with an error in a change of 0.73 J/m² where at most 0.45 was allowed, and 73% of signs right where 80% were needed", "least_change_taken_as_resolved": "0.8 J/m²"}}, "failed": {"a work of adhesion's change between two substrates": "an error in a change of 0.68 J/m², against a bar of 0.45 and 0.60 for predicting no change"}}, "warnings": ["This face's ending names its highest atoms, or an ionic crystal's highest cation, which needn't make up its whole outer plane."], "caution": "Some of these results are doubtful; see the notes after them.", "work_of_adhesion_J_per_m2": 1.67, "work_to_part_J_per_m2": 1.67, "work_to_part_before_sides_relax_J_per_m2": 2.28, "work_to_part_by_PET_MAD_J_per_m2": 1.11, "given_back_as_sides_relax_J_per_m2": {"film": 0.14, "ceramic": 0.47}, "contact_angle_degrees": 119, "metal_surface_energy_J_per_m2": 3.24, "ceramic_surface_energy_mean_of_both_faces_J_per_m2": 1.48, "first_layer_above_highest_ceramic_atom_angstrom": 1.8, "first_layer_to_nearest_ceramic_atom": {"Ru–Ca": {"least_angstrom": 4.44, "mean_angstrom": 4.81, "film_atoms": 15, "film_atoms_near_the_least": 7, "near_means_within_angstrom": 0.35}, "Ru–O": {"least_angstrom": 2.13, "mean_angstrom": 2.68, "film_atoms": 15, "film_atoms_near_the_least": 7, "near_means_within_angstrom": 0.35}, "Ru–Zr": {"least_angstrom": 2.75, "mean_angstrom": 3.09, "film_atoms": 15, "film_atoms_near_the_least": 8, "near_means_within_angstrom": 0.35}}, "in_the_top_angstrom_of_a_cell_of_the_bare_face": "4 O and 2 Zr", "area_angstrom2": 96.1, "film_principal_strains": [0.035, -0.0166], "angle_as_laid_between_film_shortest_in_plane_bond_and_face_shortest_repeat_degrees": 16.5, "k_mesh": [3, 2, 1], "electron_barrier_with_HSE06_edges_eV": 2.35, "ceramic_HSE06_gap_on_its_mesh_eV": 5.66, "barrier_range_over_the_middle_atoms_eV": 0.22, "barrier_definition": "The bulk's HSE06 conduction edge, lined up on the electrostatic potential at the slab's middle atoms, less the slab's r²SCAN+rVV10 Fermi level. The range is the span of those atoms' line-ups. That span is between single sites of a thin, relaxed slab, and isn't the mean's error. In 173 test designs the innermost atoms alone moved the mean by at most about 0.25 eV.", "bulk_HSE06_and_r2SCAN_edges_seconds_on_16_CPUs": 69, "crystals": ["CaZrO₃ is indexed in Pnma, with a = 5.755 Å, b = 7.991 Å, c = 5.565 Å, as DFT relaxed it. It started from the Crystallography Open Database's entry 1532747, which PET-MAD relaxed first."], "structure_relaxed_by_PET_MAD": {"cell_angstrom": [[5.565, 5.755, 0.0], [-11.13, 5.755, 0.0], [0.0, 0.0, 33.889]], "elements": ["Ca", "Ca", "Ca", "Ca", "Ca", "Ca", "O", "O", "O", "O", "O", "O", "O", "O", "O", "O", "O", "O", "Zr", "Zr", "Zr", "Zr", "Zr", "Zr", "O", "O", "O", "O", "O", "O", "Ca", "Ca", "Ca", "Ca", "Ca", "Ca", "O", "O", "O", "O", "O", "O", "O", "O", "O", "O", "O", "O", "Zr", "Zr", "Zr", "Zr", "Zr", "Zr", "O", "O", "O", "O", "O", "O", "Ca", "Ca", "Ca", "Ca", "Ca", "Ca", "O", "O", "O", "O", "O", "O", "O", "O", "O", "O", "O", "O", "Zr", "Zr", "Zr", "Zr", "Zr", "Zr", "O", "O", "O", "O", "O", "O", "Ca", "Ca", "Ca", "Ca", "Ca", "Ca", "O", "O", "O", "O", "O", "O", "O", "O", "O", "O", "O", "O", "Zr", "Zr", "Zr", "Zr", "Zr", "Zr", "O", "O", "O", "O", "O", "O", "Ru", "Ru", "Ru", "Ru", "Ru", "Ru", "Ru", "Ru", "Ru", "Ru", "Ru", "Ru", "Ru", "Ru", "Ru", "Ru", "Ru", "Ru", "Ru", "Ru", "Ru", "Ru", "Ru", "Ru", "Ru", "Ru", "Ru", "Ru", "Ru", "Ru", "Ru", "Ru", "Ru", "Ru", "Ru", "Ru", "Ru", "Ru", "Ru", "Ru", "Ru", "Ru", "Ru", "Ru", "Ru", "Ru", "Ru", "Ru", "Ru", "Ru", "Ru", "Ru", "Ru", "Ru", "Ru", "Ru", "Ru", "Ru", "Ru", "Ru"], "positions_angstrom": [[-2.648, 6.112, 5.663], [-8.213, 6.112, 5.663], [2.917, 6.112, 5.663], [-5.7, 8.99, 5.663], [-0.135, 3.235, 5.663], [-5.7, 3.235, 5.663], [-2.242, 8.337, 5.5], [-7.806, 8.337, 5.5], [-2.242, 2.582, 5.5], [-6.106, 5.46, 5.5], [5.023, 5.46, 5.5], [-0.542, 5.46, 5.5], [-3.823, 10.406, 7.01], [1.742, 4.65, 7.01], [-3.823, 4.65, 7.01], [-4.525, 7.528, 7.01], [1.04, 1.773, 7.01], [1.04, 7.528, 7.01], [-2.801, 8.65, 7.43], [2.763, 2.894, 7.43], [-2.801, 2.894, 7.43], [-5.546, 5.772, 7.43], [-11.111, 5.772, 7.43], [0.019, 5.772, 7.43], [-1.744, 6.832, 7.862], [-7.308, 6.832, 7.862], [-1.744, 1.076, 7.862], [-6.604, 3.954, 7.862], [-6.604, 9.709, 7.862], [-1.039, 3.954, 7.862], [-8.279, 5.451, 9.476], [2.85, 5.451, 9.476], [-2.714, 5.451, 9.476], [-0.068, 8.329, 9.476], [-5.633, 8.329, 9.476], [-0.068, 2.574, 9.476], [-3.382, 8.876, 9.471], [2.183, 3.121, 9.471], [-3.382, 3.121, 9.471], [-4.966, 5.999, 9.471], [-10.53, 5.999, 9.471], [0.599, 5.999, 9.471], [-6.661, 4.028, 11.0], [-6.661, 9.783, 11.0], [-1.097, 4.028, 11.0], [-1.686, 6.906, 11.0], [-7.251, 6.906, 11.0], [-1.686, 1.15, 11.0], [-5.562, 5.753, 11.458], [-5.562, 11.509, 11.458], [0.003, 5.753, 11.458], [-2.786, 8.631, 11.458], [2.779, 2.876, 11.458], [-2.786, 2.876, 11.458], [-4.469, 7.484, 11.929], [1.096, 1.729, 11.929], [1.096, 7.484, 11.929], [-3.878, 10.362, 11.929], [1.687, 4.607, 11.929], [-3.878, 4.607, 11.929], [-2.845, 6.054, 13.481], [-8.427, 6.042, 13.471], [2.712, 6.05, 13.477], [-5.489, 8.922, 13.472], [0.071, 3.173, 13.481], [-5.501, 3.177, 13.471], [-2.191, 8.395, 13.471], [-7.755, 8.384, 13.49], [-2.175, 2.631, 13.464], [-6.169, 5.522, 13.48], [4.967, 5.499, 13.478], [-0.588, 5.509, 13.47], [-3.886, 10.349, 15.013], [1.699, 4.602, 15.045], [-3.887, 4.602, 15.012], [-4.479, 7.483, 15.03], [1.1, 1.713, 15.029], [1.103, 7.482, 15.001], [-2.781, 8.631, 15.48], [2.781, 2.87, 15.476], [-2.777, 2.884, 15.454], [-5.567, 5.759, 15.474], [-0.004, -0.014, 15.477], [-0.004, 5.766, 15.467], [-1.705, 6.882, 15.88], [-7.249, 6.908, 15.968], [-1.683, 1.146, 15.906], [-6.66, 4.025, 15.915], [-6.672, 9.773, 15.951], [-1.08, 4.02, 15.894], [-8.252, 5.467, 17.518], [2.844, 5.47, 17.471], [-2.692, 5.463, 17.501], [-0.05, 8.378, 17.498], [-5.639, 8.345, 17.518], [-0.133, 2.564, 17.467], [-3.387, 8.871, 17.492], [2.109, 3.093, 17.533], [-3.352, 3.131, 17.471], [-4.954, 5.973, 17.51], [-10.519, 5.971, 17.504], [0.62, 6.041, 17.475], [-6.762, 4.172, 18.886], [-6.824, 9.879, 18.885], [-1.098, 4.135, 18.914], [-1.584, 7.025, 18.812], [-7.134, 7.043, 18.994], [-1.627, 1.255, 18.868], [-5.518, 5.69, 19.491], [-11.196, 5.698, 19.454], [-0.004, 5.773, 19.436], [-2.723, 8.566, 19.461], [2.762, 2.858, 19.453], [-2.772, 2.86, 19.454], [-4.354, 7.395, 19.919], [1.018, 1.695, 19.978], [0.934, 7.768, 19.793], [-4.026, 10.22, 19.876], [1.761, 4.833, 19.897], [-3.66, 4.721, 19.839], [-2.129, 1.717, 22.059], [-0.407, 3.711, 22.071], [-3.009, 4.573, 21.895], [-5.589, 5.196, 22.19], [-8.051, 6.031, 22.079], [-10.681, 6.897, 22.0], [1.578, 5.473, 21.97], [-1.157, 6.41, 22.052], [-3.748, 7.197, 21.97], [-6.28, 7.961, 22.073], [-8.836, 8.684, 22.182], [-4.793, 2.421, 21.879], [-1.773, 9.078, 22.114], [-4.344, 9.936, 21.938], [-6.998, 10.613, 22.073], [-0.67, 2.156, 24.125], [1.147, 4.118, 24.134], [-1.452, 4.852, 24.075], [-3.992, 5.625, 24.112], [-6.615, 6.429, 24.151], [-9.208, 7.12, 24.149], [3.018, 5.99, 24.118], [0.454, 6.757, 24.038], [-2.184, 7.535, 24.117], [-4.736, 8.346, 24.074], [-7.324, 9.075, 24.147], [-3.29, 2.946, 24.008], [-5.825, 3.616, 24.146], [-8.471, 4.492, 24.111], [-5.482, 11.007, 24.065], [-2.178, 1.784, 26.261], [-0.323, 3.702, 26.261], [-2.92, 4.47, 26.261], [-5.517, 5.237, 26.261], [-8.114, 6.004, 26.261], [-10.711, 6.772, 26.261], [1.532, 5.621, 26.261], [-1.065, 6.388, 26.261], [-3.662, 7.155, 26.261], [-6.259, 7.923, 26.261], [-8.856, 8.69, 26.261], [-4.775, 2.551, 26.261], [-1.807, 9.074, 26.261], [-4.404, 9.841, 26.261], [-7.001, 10.608, 26.261], [-0.694, 2.168, 28.389], [1.16, 4.086, 28.389], [-1.436, 4.853, 28.389], [-4.033, 5.621, 28.389], [-6.63, 6.388, 28.389], [-9.227, 7.155, 28.389], [3.015, 6.004, 28.389], [0.419, 6.772, 28.389], [-2.178, 7.539, 28.389], [-4.775, 8.306, 28.389], [-7.372, 9.074, 28.389], [-3.291, 2.935, 28.389], [-5.888, 3.702, 28.389], [-8.485, 4.47, 28.389], [-5.517, 10.992, 28.389]]}, "structure_relaxed_by_DFT": {"cell_angstrom": [[5.565, 5.755, 0.0], [-11.13, 5.755, 0.0], [0.0, 0.0, 33.889]], "elements": ["Ca", "Ca", "Ca", "Ca", "Ca", "Ca", "O", "O", "O", "O", "O", "O", "O", "O", "O", "O", "O", "O", "Zr", "Zr", "Zr", "Zr", "Zr", "Zr", "O", "O", "O", "O", "O", "O", "Ca", "Ca", "Ca", "Ca", "Ca", "Ca", "O", "O", "O", "O", "O", "O", "O", "O", "O", "O", "O", "O", "Zr", "Zr", "Zr", "Zr", "Zr", "Zr", "O", "O", "O", "O", "O", "O", "Ca", "Ca", "Ca", "Ca", "Ca", "Ca", "O", "O", "O", "O", "O", "O", "O", "O", "O", "O", "O", "O", "Zr", "Zr", "Zr", "Zr", "Zr", "Zr", "O", "O", "O", "O", "O", "O", "Ca", "Ca", "Ca", "Ca", "Ca", "Ca", "O", "O", "O", "O", "O", "O", "O", "O", "O", "O", "O", "O", "Zr", "Zr", "Zr", "Zr", "Zr", "Zr", "O", "O", "O", "O", "O", "O", "Ru", "Ru", "Ru", "Ru", "Ru", "Ru", "Ru", "Ru", "Ru", "Ru", "Ru", "Ru", "Ru", "Ru", "Ru", "Ru", "Ru", "Ru", "Ru", "Ru", "Ru", "Ru", "Ru", "Ru", "Ru", "Ru", "Ru", "Ru", "Ru", "Ru", "Ru", "Ru", "Ru", "Ru", "Ru", "Ru", "Ru", "Ru", "Ru", "Ru", "Ru", "Ru", "Ru", "Ru", "Ru", "Ru", "Ru", "Ru", "Ru", "Ru", "Ru", "Ru", "Ru", "Ru", "Ru", "Ru", "Ru", "Ru", "Ru", "Ru"], "positions_angstrom": [[-2.648, 6.112, 5.663], [-8.213, 6.112, 5.663], [2.917, 6.112, 5.663], [-5.7, 8.99, 5.663], [-0.135, 3.235, 5.663], [-5.7, 3.235, 5.663], [-2.242, 8.337, 5.5], [-7.806, 8.337, 5.5], [-2.242, 2.582, 5.5], [-6.106, 5.46, 5.5], [5.023, 5.46, 5.5], [-0.542, 5.46, 5.5], [-3.823, 10.406, 7.01], [1.742, 4.65, 7.01], [-3.823, 4.65, 7.01], [-4.525, 7.528, 7.01], [1.04, 1.773, 7.01], [1.04, 7.528, 7.01], [-2.801, 8.65, 7.43], [2.763, 2.894, 7.43], [-2.801, 2.894, 7.43], [-5.546, 5.772, 7.43], [-11.111, 5.772, 7.43], [0.019, 5.772, 7.43], [-1.744, 6.832, 7.862], [-7.308, 6.832, 7.862], [-1.744, 1.076, 7.862], [-6.604, 3.954, 7.862], [-6.604, 9.709, 7.862], [-1.039, 3.954, 7.862], [-8.279, 5.451, 9.476], [2.85, 5.451, 9.476], [-2.714, 5.451, 9.476], [-0.068, 8.329, 9.476], [-5.633, 8.329, 9.476], [-0.068, 2.574, 9.476], [-3.382, 8.876, 9.471], [2.183, 3.121, 9.471], [-3.382, 3.121, 9.471], [-4.966, 5.999, 9.471], [-10.53, 5.999, 9.471], [0.599, 5.999, 9.471], [-6.661, 4.028, 11.0], [-6.661, 9.783, 11.0], [-1.097, 4.028, 11.0], [-1.686, 6.906, 11.0], [-7.251, 6.906, 11.0], [-1.686, 1.15, 11.0], [-5.562, 5.753, 11.458], [-5.562, 11.509, 11.458], [0.003, 5.753, 11.458], [-2.786, 8.631, 11.458], [2.779, 2.876, 11.458], [-2.786, 2.876, 11.458], [-4.469, 7.484, 11.929], [1.096, 1.729, 11.929], [1.096, 7.484, 11.929], [-3.878, 10.362, 11.929], [1.687, 4.607, 11.929], [-3.878, 4.607, 11.929], [-2.845, 6.067, 13.46], [-8.422, 6.056, 13.456], [2.716, 6.06, 13.457], [-5.467, 8.937, 13.456], [0.083, 3.188, 13.47], [-5.498, 3.187, 13.454], [-2.188, 8.406, 13.467], [-7.735, 8.404, 13.481], [-2.159, 2.633, 13.454], [-6.17, 5.532, 13.469], [4.98, 5.515, 13.486], [-0.592, 5.523, 13.462], [-3.868, 10.376, 15.008], [1.708, 4.621, 15.02], [-3.876, 4.616, 14.987], [-4.469, 7.504, 15.013], [1.115, 1.744, 15.023], [1.112, 7.497, 14.978], [-2.77, 8.642, 15.471], [2.806, 2.898, 15.454], [-2.775, 2.897, 15.43], [-5.55, 5.771, 15.451], [0.02, 0.008, 15.465], [0.005, 5.785, 15.449], [-1.69, 6.906, 15.885], [-7.22, 6.942, 15.952], [-1.652, 1.174, 15.903], [-6.654, 4.045, 15.9], [-6.657, 9.812, 15.971], [-1.086, 4.048, 15.874], [-8.194, 5.475, 17.47], [2.861, 5.52, 17.457], [-2.673, 5.456, 17.49], [-0.04, 8.378, 17.478], [-5.615, 8.332, 17.485], [-0.123, 2.613, 17.397], [-3.398, 8.898, 17.475], [2.128, 3.129, 17.5], [-3.341, 3.11, 17.444], [-4.925, 5.982, 17.469], [-10.43, 6.053, 17.512], [0.637, 6.041, 17.446], [-6.752, 4.178, 18.828], [-6.752, 9.936, 18.895], [-1.083, 4.124, 18.902], [-1.581, 7.026, 18.802], [-7.097, 7.075, 18.972], [-1.544, 1.284, 18.836], [-5.499, 5.681, 19.447], [-11.136, 5.739, 19.406], [0.005, 5.78, 19.41], [-2.705, 8.587, 19.428], [2.82, 2.913, 19.38], [-2.746, 2.858, 19.423], [-4.356, 7.407, 19.886], [1.177, 1.774, 20.202], [0.961, 7.728, 19.768], [-3.976, 10.271, 19.918], [1.777, 4.82, 19.837], [-3.672, 4.69, 19.774], [-2.26, 1.6, 22.03], [-0.507, 3.582, 22.023], [-3.118, 4.468, 21.872], [-5.7, 5.087, 22.126], [-8.193, 5.868, 22.036], [-10.851, 6.721, 22.027], [1.476, 5.374, 21.935], [-1.259, 6.291, 22.012], [-3.844, 7.092, 21.935], [-6.376, 7.817, 22.007], [-9.033, 8.482, 22.052], [-4.885, 2.33, 21.851], [-1.868, 8.933, 22.09], [-4.469, 9.777, 21.946], [-7.125, 10.483, 22.015], [-0.814, 2.044, 24.073], [1.059, 3.952, 24.067], [-1.544, 4.725, 24.022], [-4.115, 5.502, 24.077], [-6.732, 6.283, 24.069], [-9.317, 7.008, 24.12], [2.912, 5.866, 24.081], [0.33, 6.634, 24.006], [-2.286, 7.4, 24.088], [-4.864, 8.198, 24.036], [-7.47, 8.946, 24.053], [-3.402, 2.814, 24.008], [-5.948, 3.529, 24.105], [-8.588, 4.35, 24.071], [-5.623, 10.861, 24.035], [-2.291, 1.658, 26.17], [-0.436, 3.576, 26.17], [-3.033, 4.344, 26.17], [-5.63, 5.111, 26.17], [-8.226, 5.878, 26.17], [-10.823, 6.646, 26.17], [1.419, 5.495, 26.17], [-1.178, 6.262, 26.17], [-3.775, 7.03, 26.17], [-6.372, 7.797, 26.17], [-8.968, 8.564, 26.17], [-4.888, 2.425, 26.17], [-1.92, 8.948, 26.17], [-4.517, 9.715, 26.17], [-7.114, 10.483, 26.17], [-0.807, 2.042, 28.298], [1.048, 3.96, 28.298], [-1.549, 4.728, 28.298], [-4.146, 5.495, 28.298], [-6.742, 6.262, 28.298], [-9.339, 7.03, 28.298], [2.903, 5.878, 28.298], [0.306, 6.646, 28.298], [-2.291, 7.413, 28.298], [-4.888, 8.181, 28.298], [-7.484, 8.948, 28.298], [-3.404, 2.809, 28.298], [-6.001, 3.576, 28.298], [-8.597, 4.344, 28.298], [-5.63, 10.866, 28.298]]}, "notes_on_the_results": {"warnings": ["The ceramic's top, from which the height is taken, is at its highest O, and 0.37 Å above the bare face's. Of the atoms in its outer 1 Å, 1 of 12 O has risen by 0.37 Å and 5 of 12 O have sunk by 0.11 to 0.22 Å. The rest have kept their heights within 0.1 Å."]}, "run_times": ["search of a film's placings with PET-MAD (180 atoms): 227 s on 16 vCPUs (AMD EPYC).", "r²SCAN+rVV10 relaxation of a slab, 5 runs (60 to 180 atoms): 45 to 1,033 s each on 16 vCPUs (AMD EPYC).", "r²SCAN+rVV10 levels of a slab (180 atoms): 134 s on 16 vCPUs (AMD EPYC)."]}